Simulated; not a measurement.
{"conductor": "OsSi (CsCl type)", "space_group": "Pm-3m (221)", "shape": "a free-standing (100) film with both faces ending in Si", "atoms_in_the_bare_cut's_repeat": "Os6Si7", "nominal_thickness_nm_at_r²SCAN's_lattice": 1.91, "series": ["The (100) films of OsSi (CsCl type) with both faces ending in Si", "Conductors' bare films of about 1.8 nm in thickness"], "about": "The ballistic conductance counts the channels that are open along the current, with the atoms at rest. It's the most that this perfect periodic structure could pass, with ideal contacts, and isn't a resistivity: a real line conducts far less once it's longer than a mean free path, and roughness can scatter its surface's states most.", "method": "Plane-wave PAW DFT in VASP, in r²SCAN, PBEsol, RPBE and PBEsol+SOC, at 450 eV, with the datasets Si and Os, about 15 Å of vacuum and no dipole correction. The structure is r²SCAN's, and in PBEsol and RPBE it's scaled evenly to that method's own bulk volume, without being relaxed again. PBEsol+SOC adds spin–orbit coupling to PBEsol's converged potential from a run with no spin, without further self-consistency. The self-consistent run, which gives the work function, has a Gaussian smearing of 0.06 eV, and k-points that span 60 Å or more. In its fixed potential we took the bands and their slopes at 442 k-points in r²SCAN, on a mesh that is 2 times as fine near the Fermi level. Our own script then continued each level linearly across its cell of that mesh, found the chemical potential at 300 K, and averaged the number of open channels over the electrons' energies. The bulk's values are calculated likewise, along the same direction. The nominal thickness is that of a layer that holds the conductor's atoms at the bulk's mean volume for an atom. The excess energy is at 0 K, over as much of the bulk crystal as its atoms make, with the rest as diamond Si. That is a lower bound, as the conductor may form a richer compound before it can stand beside that element. 1 fΩ m² is 10⁻¹⁵ Ω m², and one quantum is 77.5 µS.", "structure_found_by": "It's a flat cut through the crystal. It keeps r²SCAN's bulk lattice along its plane, in the shortest repeat. PBEsol relaxed all its atoms, both as cut and from a shaken start with no symmetry. The shaken one ended no lower, to within 6 meV, so r²SCAN then relaxed the other. Longer repeats and other packings weren't searched, so it needn't be the lowest form, and a real film might reconstruct or break up. r²SCAN's relaxation has 0.1 eV of smearing, and k-points that span 40 Å or more. With those it also tried a start with parallel moments and one with mixed signs. Moments lowered it, but were all under 0.1 μB once it had relaxed again. r²SCAN's final run at that structure had no spin and a conductance along [010] of 0.682 per fΩ m². Another start ended 17 meV lower, with a largest moment of 0.13 μB and a conductance along [010] of 0.553 per fΩ m². We then relaxed it once more, from that other start, with the final run's settings, and with each stage taking the last one's density. It then lay 20 meV below the first of those two states. The results are all at this last structure, where the other methods start from its moments, and take a start from larger ones only if it ends over 3 meV lower. Another magnetic order may be lower still.", "tests": "Our sums gave free electrons' exact conductance within 1% in one, two and three dimensions, but they can miscount at a node or a small gap, usually upwards, unless the mesh there is very fine. Several metals' bulk conductances are within about 1% of those that a second code, our DFT code, gave by another method, and CoSi's and CuAl2's within 3%. A finer mesh moved most tested bulks' by at most about 1%. In seven films, of Cu, Ru, Mo, NiAl, MoP, CoSi and NbAs, a cutoff of 600 eV, 5 Å more vacuum, denser k-points or a finer mesh for the bands moved r²SCAN's conductance by at most 1.1%, its excess energy by 0.4% and its work function by 0.03 eV (0.7%). ", "lab_check": "The conductance hasn't been checked against measurements. The work functions missed our check, on 24 clean faces of ten elements, in films of 1.5 nm or more, against Derry, Kern and Worth's recommended values (as arXiv:1902.07811 quotes them). On average r²SCAN's were 0.28 eV (5.9%) off, PBEsol's 0.20 eV (4.2%) and RPBE's 0.41 eV (8.7%), mostly too low, where our mark was 5%. Their changes between faces were 38 to 43% off, against a mark of 35%, though about 89% had the right sign.", "doubts": ["Some of these results are doubtful; see the notes after them."], "results": {"r²SCAN": {"ballistic_conductance_along": {"[010]": {"in_quanta_of_2e2_over_h_per_nm_of_width": 13.4, "per_area_of_the_cross_section_per_fOhm_m2": 0.542, "the_bulk's_per_fOhm_m2": 0.434, "over_the_bulk's": 1.25, "quanta_with_the_chemical_potential_shifted_by_eV": {"-0.2": 13.7, "-0.1": 14.4, "+0.1": 11.7, "+0.2": 10.3}, "percent_in_the_up_spin": 50, "conductivity_over_the_bulk's_if_all_states_had_one_lifetime": 0.695}, "[011]": {"in_quanta_of_2e2_over_h_per_nm_of_width": 12.9, "per_area_of_the_cross_section_per_fOhm_m2": 0.521, "the_bulk's_per_fOhm_m2": 0.457, "over_the_bulk's": 1.14, "quanta_with_the_chemical_potential_shifted_by_eV": {"-0.2": 13.7, "-0.1": 14.2, "+0.1": 11.1, "+0.2": 9.64}, "percent_in_the_up_spin": 50, "conductivity_over_the_bulk's_if_all_states_had_one_lifetime": 0.695}}, "density_of_states_at_the_chemical_potential_per_eV_and_atom_of_the_conductor": 0.297, "the_bulk's_density_of_states": 0.127, "work_function_eV": 5.26, "excess_energy_eV_per_atom": 0.191, "excess_energy_per_nominal_surface_J_m2": 2.3, "moments_in_the_atoms'_spheres_muB": {"least": -0.14, "most": 0.14, "sum": 0.0}}, "PBEsol": {"lengths_scaled_by": 0.9995, "ballistic_conductance_along": {"[010]": {"in_quanta_of_2e2_over_h_per_nm_of_width": 16.6, "per_area_of_the_cross_section_per_fOhm_m2": 0.673, "the_bulk's_per_fOhm_m2": 0.445, "over_the_bulk's": 1.51, "quanta_with_the_chemical_potential_shifted_by_eV": {"-0.2": 16.3, "-0.1": 17.1, "+0.1": 13.8, "+0.2": 11.8}, "conductivity_over_the_bulk's_if_all_states_had_one_lifetime": 0.794}, "[011]": {"in_quanta_of_2e2_over_h_per_nm_of_width": 15.1, "per_area_of_the_cross_section_per_fOhm_m2": 0.612, "the_bulk's_per_fOhm_m2": 0.47, "over_the_bulk's": 1.3, "quanta_with_the_chemical_potential_shifted_by_eV": {"-0.2": 15.9, "-0.1": 16.0, "+0.1": 12.7, "+0.2": 11.2}, "conductivity_over_the_bulk's_if_all_states_had_one_lifetime": 0.794}}, "density_of_states_at_the_chemical_potential_per_eV_and_atom_of_the_conductor": 0.433, "the_bulk's_density_of_states": 0.135, "work_function_eV": 5.26, "excess_energy_eV_per_atom": 0.181, "excess_energy_per_nominal_surface_J_m2": 2.19, "moments_in_the_atoms'_spheres_muB": "none"}, "RPBE": {"lengths_scaled_by": 1.0104, "ballistic_conductance_along": {"[010]": {"in_quanta_of_2e2_over_h_per_nm_of_width": 16.0, "per_area_of_the_cross_section_per_fOhm_m2": 0.641, "the_bulk's_per_fOhm_m2": 0.456, "over_the_bulk's": 1.4, "quanta_with_the_chemical_potential_shifted_by_eV": {"-0.2": 16.1, "-0.1": 16.5, "+0.1": 13.7, "+0.2": 11.6}, "conductivity_over_the_bulk's_if_all_states_had_one_lifetime": 0.763}, "[011]": {"in_quanta_of_2e2_over_h_per_nm_of_width": 14.6, "per_area_of_the_cross_section_per_fOhm_m2": 0.586, "the_bulk's_per_fOhm_m2": 0.481, "over_the_bulk's": 1.22, "quanta_with_the_chemical_potential_shifted_by_eV": {"-0.2": 15.7, "-0.1": 15.5, "+0.1": 12.5, "+0.2": 11.0}, "conductivity_over_the_bulk's_if_all_states_had_one_lifetime": 0.763}}, "density_of_states_at_the_chemical_potential_per_eV_and_atom_of_the_conductor": 0.41, "the_bulk's_density_of_states": 0.145, "work_function_eV": 5.1, "excess_energy_eV_per_atom": 0.161, "excess_energy_per_nominal_surface_J_m2": 1.9, "moments_in_the_atoms'_spheres_muB": "none"}, "PBEsol+SOC": {"lengths_scaled_by": 0.9995, "ballistic_conductance_along": {"[010]": {"in_quanta_of_2e2_over_h_per_nm_of_width": 15.5, "per_area_of_the_cross_section_per_fOhm_m2": 0.631, "the_bulk's_per_fOhm_m2": 0.355, "over_the_bulk's": 1.78, "quanta_with_the_chemical_potential_shifted_by_eV": {"-0.2": 15.1, "-0.1": 15.7, "+0.1": 14.1, "+0.2": 11.4}, "conductivity_over_the_bulk's_if_all_states_had_one_lifetime": 1.01}, "[011]": {"in_quanta_of_2e2_over_h_per_nm_of_width": 13.8, "per_area_of_the_cross_section_per_fOhm_m2": 0.56, "the_bulk's_per_fOhm_m2": 0.342, "over_the_bulk's": 1.64, "quanta_with_the_chemical_potential_shifted_by_eV": {"-0.2": 14.3, "-0.1": 14.3, "+0.1": 12.5, "+0.2": 10.3}, "conductivity_over_the_bulk's_if_all_states_had_one_lifetime": 1.01}}, "density_of_states_at_the_chemical_potential_per_eV_and_atom_of_the_conductor": 0.421, "the_bulk's_density_of_states": 0.122}}, "agreement_on_the_conductance_per_area": {"[010]": {"range_across_methods_as_percent_of_their_mean": 21, "it_is": "above the bulk's in every method"}, "[011]": {"range_across_methods_as_percent_of_their_mean": 16, "it_is": "above the bulk's in every method"}}, "inside_the_film": {"about": "In r²SCAN. The shares of the conductance along [010] weigh each state by its projections on the atoms' spheres, which favour d orbitals.", "layers": 13, "spacings_of_the_top_layers_in_the_bulk_and_here_A": [[1.47, 1.481], [1.47, 1.441], [1.47, 1.5]], "percent_of_the_conductance_by_layer_from_the_top": [["Si", 10.1], ["Os", 15.6], ["Si", 2.8], ["Os", 10.0], ["Si", 2.8], ["Os", 7.6], ["Si", 2.2], ["Os", 7.6], ["Si", 2.8], ["Os", 10.0], ["Si", 2.8], ["Os", 15.6], ["Si", 10.1]]}, "structure_in_r²SCAN": {"repeat_A": [[2.9396, 0.0, 0.0], [0.0, 2.9396, 0.0]], "currents'_directions": {"[010]": [1.0, 0.0, 0.0], "[011]": [0.707, 0.707, 0.0]}, "atoms_A": [["Si", 1.47, 1.47, 7.479], ["Os", 2.94, 2.94, 8.96], ["Si", 1.47, 1.47, 10.401], ["Os", 2.94, 2.94, 11.901], ["Si", 1.47, 1.47, 13.357], ["Os", 2.94, 2.94, 14.833], ["Si", 1.47, 1.47, 16.3], ["Os", 2.94, 2.94, 17.767], ["Si", 1.47, 1.47, 19.243], ["Os", 2.94, 2.94, 20.699], ["Si", 1.47, 1.47, 22.199], ["Os", 2.94, 2.94, 23.64], ["Si", 1.47, 1.47, 25.121]], "their_moments_muB": [0.12, 0.14, 0.0, 0.01, 0.0, 0.0, 0.0, 0.0, 0.0, -0.01, 0.0, -0.14, -0.12]}, "notes_on_the_results": {"doubts": ["It has moments in r²SCAN, unlike the bulk in these runs. r²SCAN tends to overestimate a metal's moments, so they may be too large or spurious.", "The methods differ by over half on the largest moment, which is part of their spread.", "In r²SCAN two starts ended in different states of the spins, and this is the lowest that we found.", "PBEsol's state has some spin, which PBEsol+SOC leaves out, so their difference needn't have the size, or even the sign, of spin–orbit coupling's own effect."]}, "run_times": ["r²SCAN relaxation of a bulk crystal, in VASP, 4 runs (2 atoms): 11 to 31 s each on 16 vCPUs (AMD EPYC, Intel Xeon).", "r²SCAN bands of a bulk crystal, in VASP (2 atoms): 184 s on 16 vCPUs (Intel Xeon).", "PBEsol relaxation of a bulk crystal, in VASP, 4 runs (2 atoms): 5 to 12 s each on 16 vCPUs (AMD EPYC, Intel Xeon).", "PBEsol bands of a bulk crystal, in VASP (2 atoms): 75 s on 16 vCPUs (AMD EPYC).", "RPBE relaxation of a bulk crystal, in VASP, 4 runs (2 atoms): 6 to 12 s each on 16 vCPUs (AMD EPYC, Intel Xeon).", "RPBE bands of a bulk crystal, in VASP (2 atoms): 102 s on 16 vCPUs (AMD EPYC).", "PBEsol bands with spin–orbit coupling of a bulk crystal, in VASP (2 atoms): 356 s on 16 vCPUs (AMD EPYC).", "PBEsol relaxation of a film, in VASP, 2 runs (13 atoms): 81 to 500 s each on 16 vCPUs (AMD EPYC).", "r²SCAN relaxation of a film, in VASP, 2 runs (13 atoms): 273 to 715 s each on 16 vCPUs (AMD EPYC, Intel Xeon).", "r²SCAN single point of a film, in VASP, 4 runs (13 atoms): 505 to 2,786 s each on 16 vCPUs (AMD EPYC, Intel Xeon).", "r²SCAN bands of a film, in VASP, 2 runs (13 atoms): 1,505 to 7,945 s each on 16 vCPUs (AMD EPYC, Intel Xeon).", "r²SCAN single point of a bulk crystal, in VASP, 2 runs (2 atoms): 27 to 41 s each on 16 vCPUs (AMD EPYC).", "PBEsol bands of a film, in VASP, 2 runs (13 atoms): 996 to 2,425 s each on 16 vCPUs (AMD EPYC, Intel Xeon).", "PBEsol single point of a bulk crystal, in VASP, 2 runs (2 atoms): 9 to 25 s each on 16 vCPUs (Intel Xeon).", "RPBE bands of a film, in VASP, 2 runs (13 atoms): 1,032 to 2,124 s each on 16 vCPUs (AMD EPYC, Intel Xeon).", "RPBE single point of a bulk crystal, in VASP, 2 runs (2 atoms): 9 to 28 s each on 16 vCPUs (AMD EPYC).", "PBEsol bands with spin–orbit coupling of a film, in VASP, 2 runs (13 atoms): 3,251 to 6,349 s each on 16 vCPUs (AMD EPYC).", "r²SCAN relaxation and then bands of a film, in VASP (13 atoms): 9,195 s on 16 vCPUs (AMD EPYC).", "PBEsol single point of a film, in VASP (13 atoms): 365 s on 16 vCPUs (Intel Xeon).", "RPBE single point of a film, in VASP (13 atoms): 1,328 s on 16 vCPUs (AMD EPYC)."]}